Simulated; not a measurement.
{"material": "amorphous Sc₀.₉Al₀.₁O₁.₅ on Si", "family": "amorphous insulators on silicon, germanium and other cubic channels", "design": {"channel": "Si", "host": "Sc", "guest": "Al", "share": 0.1, "nitrogen": 0}, "what": "band alignment of amorphous Sc₀.₉Al₀.₁O₁.₅ and Si(001), as the mean of 10 stacks", "method": "A stack is periodic, with two abrupt interfaces on Si(001), and has no native oxide, interlayer or hydrogen. No fixed charge is added. The insulator has just enough extra anions to take the electrons of the faces' cut bonds. The insulator was melted and quenched between the faces by the learned potential PET-MAD, with every mass set to 25 u, under restraints that keep the channel whole, its back bonds free of anions, the anions apart and the film unpolarised. Then r²SCAN relaxed it for up to about eight steps at one k-point, with the channel's inner planes held, and lined up the two sides by the potentials at their atoms. The insulator's edges are medians over 6 cells of the glass alone, which PET-MAD quenched and r²SCAN relaxed. They are from PBE0 with 1/ε∞ of exact exchange, in one snapshot of PET-MAD's zero-point and 300 K vibrations. The channel's edges are HSE06's at r²SCAN's lattice, with the valence edge raised as spin–orbit coupling raises r²SCAN's. The code is our DFT code, but for the channel's lattice and spin–orbit shift and the glass's ε∞, which are VASP's. VASP is version 6.6.1, in our patched build r9 for the channel, and our patched build r10 for the permittivity. Stacks and cells of the glass are tested by their structures, with limits of our own, and those that fail are left out of the means. A stack fails if no chain of bonds leads through its insulator, if it holds a molecule of N₂, or if it partly crystallised. A cell of the glass fails for either of the last two reasons, and also counts as partly crystallised if neighbouring cations' bond-order vectors q₆ overlap by over 0.5 on average. One with a bond between two anions is also run in r²SCAN on 2×2×2 k-points, and fails unless it has a gap of at least 0.5 eV there. Any that fail several tests are counted under only one. The method's own check against measurements was made without these tests. PET-MAD gives forces in two ways, as the gradient of its energy and by a quicker direct prediction, which needn't agree with it. The glass alone was quenched with the gradient. The stacks, and the glasses in the method's own check against measurements, were quenched with the direct forces. On average, the middles of the stacks' films are 94% as dense as the glass. The optical permittivity is from r²SCAN in VASP.", "check_against_measurements": {"summary": "This method failed its check, against internal photoemission from one group on 12 channels and photoemission from seven groups on silicon. Between channels, a change in the insulator's conduction edge over the channel's valence edge was 0.68 eV off (root mean square), where 0.5 was allowed and predicting no change gives 0.70. A change of insulator was 0.69 eV off for electrons, against 0.64, and 0.87 for holes, against 0.92. Without silica, both were about twice as far off as predicting no change. Against internal photoemission, the conduction edges of insulators other than silica lay 0.5 eV too low on silicon, on average, and 0.5 eV too high on germanium. Barriers for holes were 0.7 eV too high on average, and Al₂O₃'s and HfO₂'s on silicon 0.9 to 2.3 eV too high. Nine of the alloy channels weren't compared, SiGe among them. The channel's gap, which the barrier for electrons subtracts, is unchecked, as are the density, the permittivity and the bonds.", "properties": {}}, "caveats": ["The potential feels no long-range field, and it sets where the ions near the interface end up, and so the interface's dipole. Melting eight pairs again in r²SCAN moved their mean barriers by up to 0.7 eV, and the standard errors leave that out.", "A stack has a gap if r²SCAN gives it over 0.3 eV at its one k-point. The others are averaged in, and the mean is unsound if they are the majority.", "By our own rule, a cell is partly crystallised if its cations' strongest Bragg peak is over half a perfect crystal's. Glassy ones have 0.15 to 0.4 of it, and some lie between.", "The hybrid's gaps of these glasses can miss those of real films by about 2 eV either way. Silica's is 9.9 eV against a measured 8.9 (Afanas'ev and Stesmans, 2000)."], "against_photoemission": "This very pair wasn't compared. In the check's Sc₂O₃ on Si, the insulator's conduction edge over the channel's valence edge is 0.33 eV below one group's measured value, and the barrier for holes is 0.51 eV above what follows from that group's gap of the insulator. This design may miss by another amount.", "percent_of_stacks_with_a_gap": 100.0, "channel_gap_ev": 1.117, "values": {"electron_barrier_ev": 1.55, "hole_barrier_ev": 3.234, "insulator_gap_ev": 5.901, "density_g_cm3": 3.614, "optical_permittivity": 4.056}, "standard_errors_of_sampling": {"electron_barrier_ev": 0.087, "hole_barrier_ev": 0.081, "insulator_gap_ev": 0.087, "density_g_cm3": 0.031, "optical_permittivity": 0.038}, "standard_deviation_between_stacks_ev": 0.197, "with_the_glass_edges_from": {"r2scan": {"electron_barrier_ev": 0.847, "hole_barrier_ev": 2.393}, "hse06": {"electron_barrier_ev": 1.352, "hole_barrier_ev": 3.075}, "dielectric_dependent_pbe0_at_rest": {"electron_barrier_ev": 1.715, "hole_barrier_ev": 3.434}}, "tests_of_the_structures": {"stacks": {"calculated": 10, "passed": 10}, "cells_of_the_glass": {"calculated": 6, "passed": 6}}, "definitions": "The barrier for holes is the channel's valence edge less the insulator's, and that for electrons is the insulator's conduction edge less the channel's. By our own rule, the glass's valence edge passes over one filled level for every 20 anions, which in oxides usually puts it 0.2 to 0.7 eV under the highest, and with nitrogen can put it further. Its conduction edge passes over up to as many empty levels that are spread over fewer than ten atoms.", "run_times": ["r²SCAN and HSE06 on the channel's crystal in our DFT code (8 atoms): 26 s on 16 vCPUs (Intel Xeon).", "melt and quench of the insulator on the channel with PET-MAD, 10 runs (224 atoms): 594 to 1,615 s each on 16 vCPUs (AMD EPYC, Intel Xeon).", "r²SCAN relaxation of the stack in our DFT code, 10 runs (224 atoms): 100 to 568 s each on 16 vCPUs (AMD EPYC, Intel Xeon).", "melt, quench and vibrations of the glass with PET-MAD, on its energy's gradient, 6 runs (105 atoms): 2,249 to 2,988 s each on 4 vCPUs (Intel Xeon).", "r²SCAN relaxation of the glass in our DFT code, 6 runs (105 atoms): 82 to 464 s each on 16 vCPUs (AMD EPYC, Intel Xeon).", "levels of the glass in our DFT code, once with HSE06 and twice with dielectric-dependent PBE0, 6 runs (105 atoms): 220 to 344 s each on 16 vCPUs (AMD EPYC)."]}